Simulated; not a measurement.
{"reaction": "Li(Me-amd) → Li + Me-amd", "what": "Loss of Me-amd from (N,N'-dimethylacetamidinato)lithium as a radical, in the gas", "ligands": {"Me-amd": "N,N'-dimethylacetamidinato"}, "about": "Each species is calculated as one uncharged molecule in vacuum, in its lowest form found, whatever its form in a real solid, liquid or vapour. Molecules are chosen to fill series, and some have never been made.", "series": ["Loss of Me-amd from M(Me-amd) as a radical, in the gas", "Loss of X from LiX as a radical, in the gas"], "method": {"program": "Our DFT code, in Gaussian basis sets, with all electrons and scalar relativity (X2C).", "structures": "Shapes, conformers and spins were searched with the learned potential OrbMol-v2. The lowest few of each spin were then relaxed in PBE0-D3(BJ), which also gave the harmonic vibrations. That used x2c-TZVPPall on C and H, and the energies' basis on other atoms.", "energies": "Single points on those structures, each with a search for lower electronic states, in x2c-TZVPPall (quadruple zeta from K on) with added diffuse functions, and with no counterpoise correction. Open shells are unrestricted, and so is a singlet where that lowers it. Each species has the spin that is lowest in ωB97M-V, which is the main method. ωB97M(2) is a double hybrid.", "CCSD(T)": "On restricted Hartree–Fock orbitals, in x2c-TZVPPall, plus MP2's change on going to x2c-QZVPPall with added diffuse functions. Hf to Hg instead have cc-pwCVTZ-PP and cc-pwCVQZ-PP, with core potentials. The valence is correlated, with any shells just under it, and the rest is frozen. It isn't extrapolated to a complete basis. Where CCSD(T)'s reference wasn't Hartree–Fock's lowest determinant, both runs of MP2 kept that reference, by maximum overlap. ", "ωB97M-V in PySCF": "A repeat in a second code, PySCF, on the same structures, in def2-TZVPPD, which has core potentials beyond Kr and otherwise no relativity.", "thermal_terms": "An ideal gas at 1 bar, of rigid rotors with PBE0-D3(BJ)'s unscaled harmonic vibrations. The entropy of modes under about 100 cm⁻¹ is damped by Grimme's formula. Only one conformer counts, so entropies and free energies of floppy molecules are rough. All the methods share these terms, and the spin–orbit shift.", "charges_and_bond_orders": "Intrinsic charges and spin populations come from our DFT code's own form of intrinsic atomic orbitals, and bond orders are Wiberg–Mayer indices in similar orbitals.", "spin_orbit_coupling": "Only degenerate radicals' first-order lowering is counted, from their PBE0 orbitals, or for a free atom from our DFT code's built-in PBE atom."}, "check_against_measurements": "This reaction counts as unchecked, as the check had too few cases like it. On 36 measured main-group bond enthalpies (nearly all to H, halogens or alkyls, and none of them to Ga or In), ωB97M-V is off by a mean of 10 kJ/mol (3.1%), and passes the marks that were set beforehand.", "check_of_the_search": "Of 139 random reactions that were searched again, with 2.5 times the effort and other random starts, 0 of 263 species and 2 of 32 saddles came out over 4 kJ/mol lower. The largest fall in a barrier was 41 kJ/mol (13%). The reaction enthalpies moved by a mean of 0.1 kJ/mol (0.04%). That leaves out 1 whose repeat hadn't ended.", "doubts": ["Some of these results are doubtful; see the notes after them."], "products_less_reactants": {"enthalpy_at_298_K_kJ_per_mol": {"ωB97M-V": 371.5, "PBE0-D3(BJ)": 348.4, "r²SCAN-D4": 345.8, "ωB97M(2)": 366.9, "CCSD(T)": 371.8, "ωB97M-V in PySCF": 372.4}, "agreement": "The 6 values agree on its sign. They span 27 kJ/mol, or 7% of ωB97M-V's.", "its_parts_kJ_per_mol": {"ωB97M-V electronic energy": 378.7, "spin–orbit shift": 0.0, "PBE0-D3(BJ) zero-point energy": -10.9, "heating to 298 K": 3.7}, "PBE0-D3(BJ)_entropy_at_298_K_J_per_mol_K": 127, "ωB97M-V_Gibbs_energy_at_1_bar_kJ_per_mol": {"298 K": 334, "500 K": 308, "700 K": 282}, "D3(BJ)_dispersion's_part_of_PBE0's_value_kJ_per_mol": 4.5}, "the_broken_bond_in_PBE0-D3(BJ)": {"ligand": "Me-amd", "binds": "by 2 of its 2 possible donor atoms", "distances_Å": {"Li–N": [1.87, 1.871]}, "sum_of_those_bonds'_orders": 0.33, "ligand's_intrinsic_charge_e": -0.84, "ligand's_Bader_charge_e": -0.91, "electronic_energy_to_part_the_unrelaxed_fragments_kJ_per_mol": 376, "their_relaxation_afterwards_kJ_per_mol": {"the rest": 0, "the ligand": -22}}, "ceilings_on_the_rate": {"method": "A rough ceiling, as no path was searched: the equilibrium constant, times the rate at which the two products would rejoin if every collision of hard spheres 5 Å across did so, and at most kT/h. A barrier to rejoining, a change of spin or the need to line up makes the real rate lower, perhaps by powers of ten. It's the forward rate alone, in the high-pressure limit, so a small molecule at a reactor's pressure can be far slower, and a surface far faster. The rates aren't checked against measurements, and an error of 10 kJ/mol changes one 8-fold at 300 °C. The methods share their entropies, whose error can be tenfold too, and isn't in the spread.", "200 °C": {"log10_of_the_rate_per_s": {"ωB97M-V": -24.2, "PBE0-D3(BJ)": -21.6, "r²SCAN-D4": -21.4, "ωB97M(2)": -23.7, "CCSD(T)": -24.2}, "spread_across_methods_in_powers_of_ten": 2.9, "in_ωB97M-V": {"set_by": "the products' parting", "ΔH_kJ_per_mol": 372, "log10_of_the_prefactor_of_exp(−ΔH/RT)_per_s": 16.9}}, "300 °C": {"log10_of_the_rate_per_s": {"ωB97M-V": -17.1, "PBE0-D3(BJ)": -15.0, "r²SCAN-D4": -14.7, "ωB97M(2)": -16.6, "CCSD(T)": -17.1}, "spread_across_methods_in_powers_of_ten": 2.4, "in_ωB97M-V": {"set_by": "the products' parting", "ΔH_kJ_per_mol": 372, "log10_of_the_prefactor_of_exp(−ΔH/RT)_per_s": 16.9}}, "400 °C": {"log10_of_the_rate_per_s": {"ωB97M-V": -12.1, "PBE0-D3(BJ)": -10.3, "r²SCAN-D4": -10.1, "ωB97M(2)": -11.7, "CCSD(T)": -12.1}, "spread_across_methods_in_powers_of_ten": 2.0, "in_ωB97M-V": {"set_by": "the products' parting", "ΔH_kJ_per_mol": 373, "log10_of_the_prefactor_of_exp(−ΔH/RT)_per_s": 16.9}}}, "species": [{"species": "Li(Me-amd)", "name": "(N,N'-dimethylacetamidinato)lithium", "formula": "C4H9LiN2", "spin": "singlet", "starts_relaxed": {"by the learned potential": 24, "by DFT, until clearly higher": 1}, "in_PBE0-D3(BJ)": {"bonds_to_the_centre": [{"ligand": "Me-amd", "count": 1, "binds": "by 2 of its 2 possible donor atoms", "distances_Å": {"Li–N": [1.87, 1.871]}, "sum_of_those_bonds'_orders": 0.33, "ligand's_intrinsic_charge_e": -0.84}], "angles_degrees": {"N–Li–N": [74]}, "centre's_charge_e": {"intrinsic": 0.83, "Bader": 0.91}, "dipole_moment_D": 2.18, "highest_filled_level_eV": -4.86, "orbital_gap_eV": 4.37, "zero_point_energy_kJ_per_mol": 345.1, "entropy_at_298_K_J_per_mol_K": 373, "strongest_harmonic_infrared_bands_[cm⁻¹,km/mol]": [[1431, 237], [1583, 694], [2961, 262], [3002, 77], [3093, 86]], "atoms_Å": "Li 0.000 0.000 0.000; C -0.627 2.807 1.457; N -0.035 1.723 0.730; C 1.171 1.841 0.188; C 1.996 3.096 0.291; N 1.632 0.782 -0.470; C 2.925 0.835 -1.083; H -0.780 3.713 0.852; H -0.054 3.106 2.346; H -1.613 2.501 1.812; H 2.196 3.495 -0.707; H 1.511 3.868 0.881; H 2.967 2.871 0.738; H 3.127 -0.115 -1.582; H 3.746 0.995 -0.368; H 3.018 1.619 -1.849"}}, {"species": "Li", "name": "lithium atom", "formula": "Li", "spin": "doublet", "⟨S²⟩_in_ωB97M-V": 0.75, "in_PBE0-D3(BJ)": {"centre's_intrinsic_spin_population": 1.0, "dipole_moment_D": 0.0, "highest_filled_level_eV": -3.81, "orbital_gap_eV": 3.04, "zero_point_energy_kJ_per_mol": 0.0, "entropy_at_298_K_J_per_mol_K": 139, "atoms_Å": "Li 0.000 0.000 0.000"}}, {"species": "Me-amd", "name": "the neutral radical of the N,N'-dimethylacetamidinato ligand", "formula": "C4H9N2", "smiles": "C[N]C(C)=NC", "spin": "doublet", "⟨S²⟩_in_ωB97M-V": 0.786}], "notes_on_the_results": {"doubts": ["Our DFT code warned of Me-amd in CCSD(T) (reference not lowest), so that method's value is less sure."]}, "run_times": ["search over shapes, conformers and spins, with the learned potential OrbMol-v2, 2 runs (15 to 16 atoms): 43 to 58 s each on 4 vCPUs (AMD EPYC, Intel Xeon).", "PBE0-D3(BJ) relaxations and vibrations, in our DFT code (16 atoms): 70 s on 8 vCPUs (AMD EPYC).", "single points in four functionals, with PBE0's charges and bond orders, in our DFT code (16 atoms): 65 s on 8 vCPUs (AMD EPYC).", "PBE0-D3(BJ) relaxations and vibrations, in our DFT code, 2 runs (1 to 15 atoms): 8 to 69 s each on 4 vCPUs (AMD EPYC).", "single points in four functionals, with PBE0's charges and bond orders, in our DFT code, 2 runs (1 to 15 atoms): 13 to 68 s each on 4 vCPUs (AMD EPYC).", "CCSD(T) in a triple-zeta basis, and MP2 in a quadruple-zeta one, in our DFT code, 3 runs (15 to 16 atoms): 93 to 522 s each on 16 vCPUs (AMD EPYC).", "CCSD(T) in a triple-zeta basis, and MP2 in a quadruple-zeta one, in our DFT code (1 atoms): 5 s on 4 vCPUs (AMD EPYC).", "PBE0-D3(BJ) single points of the two unrelaxed fragments, in our DFT code (15 atoms): 11 s on 4 vCPUs (AMD EPYC)."]}